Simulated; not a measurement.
{"formula": "Ba2Sr6Ni", "space_group": "Fm-3m", "property": "magnetic ground state among collinear orders", "method": {"name": "r²SCAN", "program": "dft", "known_error": "On metals with no moment on V to Ni or in an f shell in our tests, it told rightly whether a magnet has a net moment or is an antiferromagnet in 4 of 7, gave moments to 7 of 18 that have no magnetic order, and made weak magnets' moments several times too large. Its competing phases and elements may have used any of our builds. Put on one zero, their energies agreed within 0.13 meV per atom in nine of ten, but about one magnetic run in fifty ended in another state."}, "caution": "Some of these results are doubtful; see the notes after them.", "structure": {"cell": {"a": 12.316}, "sites": [["Ba", "8c", 0.25, 0.25, 0.25], ["Sr", "24e", 0.241, 0, 0], ["Ni", "4a", 0, 0, 0]], "relaxed_in": "r²SCAN", "starting_structure": "a calculated one from the Alexandria database"}, "values": {"magnetic_order": "ferromagnetic", "kind_of_order_is_decided_in_this_method": true, "net_moment_μB_per_formula_unit": 0.45, "magnetisation_T": 0.011, "spin_polarisation_at_fermi_level_percent": -5, "list_of_orders": [{"order": "parallel spins", "energy_meV_per_magnetic_atom": 0}, {"order": "no moments", "energy_meV_per_magnetic_atom": 14.9}]}, "ground_state": {"method": "r²SCAN", "program": "dft", "energy_above_hull_meV_per_atom": 24}, "notes_on_the_results": {"notes": ["By their coarse meshes of k-points, the list's energies can be several meV off.", "The polarisation is averaged over about 0.1 eV, and is negative since it favours the minority spin.", "The moment lies between the atoms. DFT often gives a metal weak moments that the real one lacks, so this one's may not be real.", "This is the lowest state found from four collinear starts. The list's distances and energies, per Ba, are from rougher runs with fewer k-points, on the structure relaxed from parallel spins. With the two compared states relaxed and with the full k-points, the best other state lies 10.6 meV per Ba higher. Most of the moment lies outside the spheres of the atoms that count as magnetic, so these energies aren't couplings between those atoms' spins."]}}